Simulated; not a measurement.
{"formula": "Co2SiO4", "space_group": "Fd-3m", "property": "effective masses", "method": {"name": "r²SCAN+U without spin–orbit coupling or phonons, as the bare bands' conductivity masses, averaged over each edge's carriers at 300 K", "program": "The DFT code and BoltzTraP2 26.3.1"}, "notes": ["The distance to the next band is the least at one k-point, among the states within 0.1 eV of the edge.", "The masses are averaged over magnetic domains.", "A density-of-states mass is that of one band with both spins which would hold as many carriers.", "The moments are held in their order, which a real crystal may have lost at 300 K. Another order, even of nearly the same energy, can halve or double a heavy mass.", "These masses can depend strongly on the U, and with the same U two codes differed by a quarter in one of our tests. Real carriers in such a crystal may hop as small polarons, which are left out.", "The remaining notes are on the crystal's structure and ground state.", "In our tests on oxides, the gap in r²SCAN with a U missed measured ones by 0.5 eV on average, and was about as often too wide as too narrow.", "r²SCAN+U can choose the wrong magnetic order, or give one to a crystal that really has none."], "caution": "Some of these results are doubtful; see the notes after them.", "values": {"electron_mass_mₑ": 9.3, "electron_density_of_states_mass_mₑ": 8.7, "effective_density_of_conduction_states_at_300_K_per_cm3": 6.4e+20, "conduction_bottom_at": "Γ", "distance_to_the_next_conduction_band_of_its_spin_eV": 0.0, "distance_to_the_conduction_bottom_of_the_other_spin_eV": 0.94, "hole_mass_mₑ": 4.8, "hole_density_of_states_mass_mₑ": 3.3, "effective_density_of_valence_states_at_300_K_per_cm3": 1.5e+20, "valence_top_at": "Γ", "distance_to_the_next_valence_band_of_its_spin_eV": 0.21, "distance_to_the_valence_top_of_the_other_spin_eV": 0.12}, "structure": {"origin_choice": 2, "cell": {"a": 8.152}, "sites": [["Co", "16c", 0, 0, 0], ["Si", "8b", 0.375, 0.375, 0.375], ["O", "32e", 0.2578, 0.2578, 0.2578]], "relaxed_in": "r²SCAN+U (U = 2.3 eV on Co)", "starting_structure": "a calculated one from the Materials Project"}, "ground_state": {"method": "r²SCAN+U", "program": "dft", "energy_above_hull_meV_per_atom": 25, "magnetic_order": "ferromagnetic", "kind_of_order_is_decided_in_this_method": false}, "notes_on_the_results": {"notes": ["The remaining notes are on the crystal's structure and ground state.", "The crystal lies 25 meV per atom above another structure of this formula, one from the Materials Project in space group Pnma.", "The magnetic order is undecided, since the lowest states are too close to rank with confidence.", "The gap depends on the order: in r²SCAN+U and on the same k-points, another state, with opposed spins and no net moment, has a gap that is 0.07 eV wider."], "on_the_method": {"known_error": "We have no test on magnets or on bands as narrow as its electrons' and holes', whose masses depend strongly on the functional and the U, and whose real carriers often hop as small polarons."}}, "run_times": {"this_property": ["r²SCAN+U single point with band energies, 5 runs (14 atoms, 384 k-points, spin-polarised): from 15 s (bands at 100 k-points) to 30 s (bands at 320 k-points) on 16 vCPUs (AMD EPYC), summing to 2.0 min.", "BoltzTraP2, band interpolation and Boltzmann transport (14 atoms, 9 bands, 396 irreducible k-points): 8 s on 4 vCPUs (AMD EPYC).", "Together these used 33 vCPU-minutes."]}}